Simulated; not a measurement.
{"formula": "Sc4ZrAl5", "space_group": "P4/mmm", "property": "Bader charges", "method": {"name": "r²SCAN, with Bader's analysis of the density", "program": "our DFT code", "known_error": "In our tests on over 100 crystals, our DFT code's and VASP's mean charges of an element differed by 0.01 e in the median, and by about 0.3 e at most, in perchlorates, where our DFT code's match a calculation with all the electrons."}, "notes": ["Sites are numbered by element in the order of the structure's list, and are given only where an element's atoms differ by 0.05 e or more.", "A Bader charge is not an oxidation state: in a salt it's usually smaller, and in an alloy it also counts how the atoms share the space.", "Our own script averages the atoms' charges, and gives any maximum of the density on a bond between two like atoms of a non-metal or metalloid to those atoms.", "Electrons between the atoms, as in an electride, count as an atom's unless the density has a maximum there."], "structure": {"cell": {"a": 3.347, "c": 17.092}, "sites": [["Sc", "2g", 0, 0, 0.2024], ["Sc", "2g", 0, 0, 0.4009], ["Zr", "1a", 0, 0, 0], ["Al", "1d", 0.5, 0.5, 0.5], ["Al", "2h", 0.5, 0.5, 0.1018], ["Al", "2h", 0.5, 0.5, 0.3018]], "relaxed_in": "r²SCAN", "starting_structure": "a calculated one from the Alexandria database"}, "values": {"mean_charges_e": {"Sc": 1.27, "Zr": 0.77, "Al": -1.17}, "charges_of_unlike_sites_e": {"Al1": -1.26, "Al2": -1.03, "Al3": -1.27}, "mean_basin_volumes_Å3": {"Sc": 12.6, "Zr": 18.4, "Al": 24.6}}, "ground_state": {"method": "r²SCAN", "program": "our DFT code", "energy_above_hull_meV_per_atom": 46, "magnetic_order": "none"}, "run_times": {"this_property": ["Our DFT code, r²SCAN single point with Bader charges (10 atoms, 484 k-points): 18 s on 4 vCPUs (AMD EPYC)."]}}